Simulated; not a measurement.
{"material": "amorphous SiO₂/largely crystalline HfO₂ with an oxide layer of 50% Hg and 50% Ta", "family": "dipole layers between amorphous silica and largely crystalline hafnia", "design": {"dopant": "Hg", "codopant": "Ta", "share": 50}, "added_cations_1e14_per_cm2": {"Hg": 3.63, "Ta": 3.63}, "method": "Learned potentials made this structure. NEP89 quenched the two films, and PET-MAD relaxed them, and then, with every mass set to 25 u, melted the middle of the stack at 5000 K, held it at 3200 K for 4.5 ps, cooled it to 1400 K in 9 ps and then to 100 K, and relaxed it. r²SCAN at 500 eV (PAW, Γ point, dipole correction) then relaxed it for up to 12 steps, towards 0.12 eV/Å. Atoms tagged 0 stayed where the potentials put them, and those tagged 2 moved as one body. The undoped stacks' and crystalline oxides' values were calculated beforehand in the DFT code, with the same PAW files. A threshold shift is the vacuum step of a blank, which is the same stack with a layer of HfO₂, less this stack's.", "check_against_measurements": "This method missed its check: for six elements, differences between mean shifts were 0.32 V off, where 0.25 was allowed and predicting no change gives 0.44. That supports a large change's direction, and not its size. The other quantities are unchecked. No measured shift was compared for Hg.", "limits": "There is no silicon channel, gate metal or fixed charge, and the layer was put at the interface by hand. The potentials have no explicit long-range electrostatics. PET-MAD's energies favour large dipoles more than r²SCAN's do, so it probably exaggerates differences between layers. The slab's free faces can set its gap. The melt's height is fixed by an assumed volume for each oxide, which the added thickness mostly repeats.", "note": "This is one small glass. Its step scatters from glass to glass by 0.6 to 1.2 V, depending on the layer, so only the mean of many is a prediction. A state's shares are as the DFT code divides it among the atoms, and another division would give other shares.", "zero_of_the_shifts": "The blank only adds HfO₂ to HfO₂, which should shift nothing, yet its vacuum step lies 0.26 ± 0.05 V from that of the stack with no layer, for an unknown cause. So the zero of these shifts is unsure by about that much, and those from the blank were mostly more negative than the measured ones.", "r2SCAN": {"vacuum_step_hafnia_less_silica_eV": -0.717, "slab_gap_eV": 2.594, "highest_filled_state_shares": {"O": 0.95, "Si": 0.0, "Hf": 0.04, "Ta": 0.01, "Hg": 0.0}, "lowest_empty_state_shares": {"O": 0.46, "Si": 0.0, "Hf": 0.02, "Ta": 0.08, "Hg": 0.44}, "threshold_shift_V": 0.263, "largest_force_left_eV_per_angstrom": 1.427, "dopants": {"Hg": {"effective_coordination_number": 1.89, "oxygen_bond_angstrom": 2.133, "share_of_its_oxygens_on_Si": 0.5, "share_of_its_oxygens_on_Hf": 0.25}, "Ta": {"effective_coordination_number": 5.18, "oxygen_bond_angstrom": 1.945, "share_of_its_oxygens_on_Si": 0.2, "share_of_its_oxygens_on_Hf": 0.7}}, "Si_O_Si_bridges": 44, "oxygens_on_one_Si": 8, "O_O_bonds": 1}, "structure_from_the_learned_potentials": {"cell_angstrom": [10.5, 10.5, 30.0], "elements": "O O Si Si Si O O O Si O O Si O O Si O Si O Si Si O O O O O Si O Si O O O O Si O Si Si O O Si O O O O Si O O O O O O Si O O Si O O O O O O Si O Si O Si Si O O O Si Si O O O O O O O Hf O O Hf O Hf O Hf Hf O Hf O Hf Hf O O Hf O O O Hf O O O O O O Hf O O Hf O O Hf O O Hf O Hf O Hf O Hf Hf Hf O Hf O Hf O O O Hf O O O O O O O O O Hf O O Hf O Ta Hg O Ta O O O O O Hg O Ta O O O Hg Hg O Ta O O", "tags": "1110001110011001101110100001111000000010001001111010111100111110101110002211112111212211122112112221222112211121111121111221221112121211221111121111111111111111111111", "positions_angstrom": [[5.215, 8.63, 10.726], [9.222, 0.313, 11.19], [0.828, 6.968, 11.393], [5.177, 0.056, 7.11], [10.236, 8.836, 7.496], [8.065, 0.122, 8.809], [8.052, 7.987, 17.205], [1.121, 0.317, 10.525], [5.91, 2.189, 11.536], [1.141, 4.42, 7.89], [4.697, 5.555, 5.929], [1.772, 2.768, 12.293], [5.567, 8.46, 15.617], [2.021, 5.082, 5.525], [1.091, 3.98, 6.323], [0.685, 6.309, 12.86], [1.987, 9.204, 13.018], [6.965, 6.523, 7.073], [8.937, 9.891, 9.904], [4.791, 4.603, 9.717], [1.318, 6.253, 9.966], [5.476, 10.496, 8.673], [8.005, 6.532, 9.483], [4.266, 1.364, 6.711], [8.49, 2.088, 7.08], [3.159, 6.142, 6.055], [2.283, 10.496, 5.739], [5.173, 10.17, 10.212], [1.926, 4.225, 12.894], [2.416, 2.471, 10.793], [1.836, 8.214, 11.724], [9.384, 10.019, 6.7], [2.674, 8.983, 6.253], [4.204, 9.258, 6.831], [2.622, 1.268, 6.723], [8.585, 3.684, 6.737], [8.774, 4.814, 7.917], [2.877, 6.382, 7.642], [2.384, 1.075, 9.917], [6.706, 0.15, 6.504], [2.934, 7.616, 5.371], [1.292, 8.655, 7.085], [0.645, 10.166, 12.976], [8.154, 0.487, 7.231], [1.854, 2.555, 6.145], [7.869, 8.864, 10.489], [3.211, 4.549, 9.405], [5.275, 3.238, 10.454], [5.05, 5.949, 10.566], [9.471, 7.399, 7.303], [3.771, 0.989, 13.512], [7.084, 4.106, 6.146], [7.035, 6.94, 11.88], [0.163, 0.648, 11.781], [6.181, 0.686, 10.977], [4.561, 7.2, 12.874], [10.009, 3.853, 5.89], [5.543, 4.683, 8.293], [1.968, 8.566, 14.501], [9.758, 7.336, 11.207], [8.202, 7.349, 10.843], [4.848, 1.878, 12.716], [1.689, 9.102, 16.015], [2.164, 1.002, 8.283], [5.434, 7.208, 11.522], [2.068, 5.464, 8.706], [0.232, 2.214, 12.167], [3.666, 0.229, 10.348], [7.238, 2.863, 12.148], [8.352, 6.4, 7.935], [6.032, 5.204, 6.819], [10.206, 9.215, 9.076], [9.393, 3.242, 22.984], [1.888, 10.102, 22.365], [9.667, 1.667, 20.952], [8.246, 4.784, 18.129], [6.26, 9.868, 17.884], [1.134, 8.55, 20.276], [3.33, 8.503, 22.814], [1.968, 6.728, 18.627], [7.729, 4.245, 21.128], [9.778, 6.911, 17.168], [9.972, 8.586, 24.629], [5.839, 3.488, 21.413], [1.918, 1.507, 24.29], [3.099, 1.466, 22.627], [7.979, 9.376, 19.117], [4.884, 5.482, 21.804], [9.513, 3.846, 16.505], [4.147, 3.284, 22.78], [8.705, 1.323, 22.779], [0.132, 10.27, 20.508], [4.367, 9.864, 19.919], [6.829, 4.658, 23.524], [5.891, 0.096, 21.832], [1.654, 0.048, 18.904], [9.784, 6.936, 22.743], [7.231, 7.649, 24.555], [5.955, 6.522, 23.604], [0.371, 8.329, 16.536], [9.898, 10.077, 22.489], [1.523, 3.458, 22.491], [1.999, 8.554, 24.444], [6.801, 1.965, 22.385], [2.189, 2.867, 16.398], [0.644, 6.829, 24.204], [1.742, 6.718, 22.505], [1.806, 1.559, 21.031], [5.277, 7.046, 20.48], [2.115, 4.83, 20.312], [1.911, 4.933, 24.513], [6.228, 4.144, 17.805], [6.065, 5.969, 16.813], [4.58, 7.537, 18.558], [5.287, 0.957, 18.922], [4.671, 3.819, 14.961], [8.738, 5.146, 22.745], [3.508, 1.299, 17.788], [0.639, 3.118, 20.697], [4.114, 4.149, 17.619], [0.938, 6.561, 20.432], [3.042, 5.079, 22.805], [0.53, 3.291, 24.184], [2.891, 8.931, 17.039], [8.401, 8.445, 23.15], [9.914, 1.326, 24.472], [2.879, 8.757, 19.06], [8.777, 8.977, 20.88], [6.92, 0.282, 20.115], [7.398, 10.239, 23.148], [2.219, 4.803, 18.044], [9.934, 5.116, 24.525], [1.356, 2.958, 18.81], [5.415, 8.294, 22.367], [7.42, 6.757, 21.988], [3.365, 7.633, 20.905], [3.96, 6.669, 23.865], [4.326, 10.426, 23.052], [6.074, 2.839, 19.425], [6.98, 7.573, 19.441], [8.099, 5.777, 19.86], [5.765, 2.151, 17.08], [10.123, 2.048, 17.15], [0.706, 10.176, 24.078], [7.571, 3.659, 16.011], [0.861, 5.134, 14.36], [4.558, 5.589, 14.04], [10.449, 3.522, 14.743], [6.036, 7.764, 17.247], [3.406, 10.017, 12.939], [2.402, 1.81, 13.435], [9.638, 10.308, 18.739], [4.286, 0.973, 15.047], [6.009, 5.321, 19.563], [6.739, 10.265, 15.438], [9.716, 6.932, 19.218], [4.083, 2.558, 16.228], [0.251, 5.002, 17.615], [9.758, 5.825, 15.431], [4.7, 1.613, 21.014], [9.198, 0.445, 15.851], [7.321, 3.223, 14.087], [2.102, 5.504, 15.646], [1.489, 1.397, 17.595], [10.013, 5.064, 20.934], [1.192, 0.187, 16.042]]}, "structure_after_r2SCAN": {"cell_angstrom": [10.5, 10.5, 30.0], "elements": "O O Si Si Si O O O Si O O Si O O Si O Si O Si Si O O O O O Si O Si O O O O Si O Si Si O O Si O O O O Si O O O O O O Si O O Si O O O O O O Si O Si O Si Si O O O Si Si O O O O O O O Hf O O Hf O Hf O Hf Hf O Hf O Hf Hf O O Hf O O O Hf O O O O O O Hf O O Hf O O Hf O O Hf O Hf O Hf O Hf Hf Hf O Hf O Hf O O O Hf O O O O O O O O O Hf O O Hf O Ta Hg O Ta O O O O O Hg O Ta O O O Hg Hg O Ta O O", "tags": "1110001110011001101110100001111000000010001001111010111100111110101110002211112111212211122112112221222112211121111121111221221112121211221111121111111111111111111111", "positions_angstrom": [[5.259, 8.534, 10.693], [9.278, 0.332, 11.189], [0.834, 6.876, 11.376], [5.177, 0.056, 7.11], [10.236, 8.836, 7.496], [8.065, 0.122, 8.809], [8.296, 7.78, 17.282], [1.172, 0.252, 10.513], [5.922, 2.12, 11.468], [1.141, 4.42, 7.89], [4.697, 5.555, 5.929], [1.931, 2.662, 12.294], [5.987, 8.414, 15.275], [2.021, 5.082, 5.525], [1.091, 3.98, 6.323], [0.772, 6.092, 12.784], [2.051, 9.089, 12.97], [6.965, 6.523, 7.073], [8.95, 9.904, 9.906], [4.796, 4.552, 9.706], [1.275, 6.223, 9.93], [5.476, 10.496, 8.673], [8.028, 6.575, 9.483], [4.266, 1.364, 6.711], [8.49, 2.088, 7.08], [3.159, 6.142, 6.055], [2.283, 10.496, 5.739], [5.191, 10.08, 10.193], [2.237, 4.106, 12.892], [2.533, 2.372, 10.787], [1.845, 8.114, 11.693], [9.384, 10.019, 6.7], [2.674, 8.983, 6.253], [4.204, 9.258, 6.831], [2.622, 1.268, 6.723], [8.585, 3.684, 6.737], [8.774, 4.814, 7.917], [2.877, 6.382, 7.642], [2.441, 0.996, 9.898], [6.706, 0.15, 6.504], [2.934, 7.616, 5.371], [1.292, 8.655, 7.085], [0.718, 10.096, 12.951], [8.154, 0.487, 7.231], [1.854, 2.555, 6.145], [7.928, 8.874, 10.562], [3.206, 4.556, 9.43], [5.284, 3.153, 10.378], [5.121, 5.852, 10.597], [9.471, 7.399, 7.303], [3.855, 0.863, 13.462], [7.084, 4.106, 6.146], [7.076, 6.915, 11.905], [0.237, 0.618, 11.758], [6.195, 0.593, 10.968], [4.6, 7.086, 12.874], [10.009, 3.853, 5.89], [5.543, 4.683, 8.293], [2.007, 8.344, 14.41], [9.772, 7.28, 11.289], [8.234, 7.342, 10.866], [4.826, 1.823, 12.616], [1.993, 8.89, 15.955], [2.164, 1.002, 8.283], [5.476, 7.131, 11.522], [2.068, 5.464, 8.706], [0.358, 2.178, 12.166], [3.663, 0.068, 10.325], [7.257, 2.792, 12.056], [8.352, 6.4, 7.935], [6.032, 5.204, 6.819], [10.206, 9.215, 9.076], [9.753, 2.927, 22.862], [2.248, 9.788, 22.243], [10.195, 1.46, 20.899], [8.632, 4.658, 17.994], [6.636, 9.748, 17.693], [1.542, 8.372, 20.146], [3.69, 8.188, 22.692], [2.453, 6.508, 18.535], [8.065, 3.996, 20.957], [10.09, 6.722, 17.163], [10.332, 8.272, 24.506], [6.223, 3.175, 21.436], [2.278, 1.193, 24.168], [3.459, 1.151, 22.505], [8.275, 9.376, 18.92], [5.268, 5.216, 21.608], [9.841, 3.654, 16.459], [4.507, 2.97, 22.658], [9.065, 1.009, 22.657], [0.949, 10.29, 20.506], [4.803, 9.635, 19.828], [7.189, 4.344, 23.402], [6.272, -0.268, 21.67], [2.071, -0.153, 18.659], [10.144, 6.622, 22.621], [7.591, 7.334, 24.433], [6.315, 6.208, 23.481], [0.711, 8.182, 16.65], [10.258, 9.763, 22.367], [1.883, 3.144, 22.368], [2.359, 8.239, 24.322], [7.17, 1.634, 22.318], [2.597, 2.709, 16.244], [1.004, 6.514, 24.082], [2.102, 6.403, 22.383], [2.273, 1.293, 20.822], [5.608, 6.839, 20.395], [2.53, 4.631, 20.397], [2.271, 4.619, 24.391], [6.577, 4.131, 17.622], [6.375, 5.932, 16.54], [5.086, 7.48, 18.435], [5.632, 0.932, 18.856], [5.093, 3.656, 14.856], [9.098, 4.831, 22.623], [3.919, 1.186, 17.691], [1.069, 3.007, 20.559], [4.492, 4.058, 17.44], [1.39, 6.363, 20.342], [3.402, 4.764, 22.682], [0.89, 2.976, 24.062], [3.308, 8.662, 16.836], [8.761, 8.131, 23.028], [10.274, 1.011, 24.35], [3.286, 8.548, 18.89], [8.273, 8.573, 20.9], [7.31, 0.306, 19.935], [7.758, 9.924, 23.026], [2.592, 4.683, 17.695], [10.294, 4.802, 24.403], [1.804, 2.823, 18.674], [5.775, 7.979, 22.244], [7.808, 6.409, 21.966], [3.703, 7.396, 20.763], [4.32, 6.355, 23.743], [4.686, 10.112, 22.93], [6.207, 2.922, 19.358], [7.568, 7.632, 19.893], [8.53, 5.558, 19.794], [6.184, 2.064, 17.015], [10.511, 1.842, 17.015], [1.066, 9.861, 23.956], [7.923, 3.558, 15.884], [1.16, 5.02, 14.316], [4.824, 5.42, 13.948], [10.801, 3.403, 14.688], [6.334, 7.746, 16.943], [3.474, 9.879, 12.922], [2.457, 1.64, 13.437], [10.032, 10.042, 19.038], [4.482, 0.834, 14.946], [6.576, 5.504, 19.234], [7.541, 9.797, 14.894], [10.111, 6.78, 19.204], [4.526, 2.374, 16.113], [0.577, 4.842, 17.556], [10.098, 5.707, 15.397], [5.102, 1.324, 20.918], [9.856, 0.319, 15.274], [7.562, 3.106, 13.976], [2.433, 5.377, 15.646], [1.865, 1.31, 17.436], [10.407, 4.789, 20.78], [1.616, 0.003, 15.895]]}, "run_times": ["melt and quench of 2 cells with the learned potential PET-MAD, 64 runs (166 atoms): 2,967 to 5,848 s each on 4 vCPUs (AMD EPYC, Intel Xeon).", "r²SCAN relaxation, 120 runs (166 atoms): 178 to 1,209 s each on 16 vCPUs (AMD EPYC, Intel Xeon).", "HSE06 single point, 3 runs (166 atoms): 631 to 930 s each on 16 vCPUs (AMD EPYC, Intel Xeon)."]}